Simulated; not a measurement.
{"subject": "Diffusion of one Ru adatom on bare RuO₂(110)", "series": ["Adatoms on bare RuO₂(110), in which the adatom changes", "Ru adatoms on bare faces of compounds and semiconductors, in which the substrate changes"], "substrate": "The cell has Ru₃₆O₇₂ and one adatom, in 11.25 × 11.25 Å at 112°, and is 24.3 Å high. The slab was cut from the bulk crystal, with 3 trilayers. The lowest is held at the bulk's places. Its lattice constants are r²SCAN+rVV10's. This slab's lowest state is magnetic in r²SCAN+rVV10, and more weakly so in RPBE, which wasn't checked against a measurement. In rev-vdW-DF2 the slab's moments of over 0.3 μB are all parallel. The clean slab was relaxed in each semilocal method, also from one random shake, which found nothing lower by over 0.02 eV.", "method": {"rev-vdW-DF2": "Plane-wave PAW in the DFT code, with a cutoff of 510 eV (the middle of a smooth one), 3 × 3 k-points centred on Γ, Gaussian smearing of 0.15 eV extrapolated to zero, and a dipole correction. Spin is collinear, with a free moment. Each site and saddle is converged to 0.03 eV/Å on DFT's own forces, and each saddle's DFT curvature along its path is negative or nearly zero, unless a doubt says otherwise. Forces had an SCF tolerance of 1e-6 eV an atom, which is looser than the default. Each energy had the default, and the program's search for lower electronic states. In a magnetic slab that search keeps the order of the slab's moments.", "r²SCAN+rVV10": "Converged in the same way in the same cell, with a cutoff of 570 eV. Its points began at rev-vdW-DF2's, and it had no search of its own for other sites or paths.", "RPBE": "Converged in the same way in the same cell, with a cutoff of 510 eV. Its points began at rev-vdW-DF2's, and it had no search of its own for other sites or paths.", "search": "The learned potential PET-MAD-S v1.6.0 and then PET-OMAD-S v1.0.0, corrected to this case's 212 rev-vdW-DF2 points, proposed the structures. From 11 unlike places it found 10 sites and traced 58 paths between sites. Exchange with the surface's atoms isn't covered. Every energy here is DFT's, but which sites a saddle joins, and the stability of each point in other directions, rest on that corrected potential.", "left_out": "The energies have no zero-point or thermal part, and no spin–orbit coupling. The cell is neutral, and the surface has no defects but those named."}, "known_errors": ["Against 87 measured barriers on flat faces, mostly of metals, r²SCAN+rVV10's median error is 26% (0.08 eV), more often too high than too low, which misses our mark of 20%. Between cases that share an adatom or a substrate and differ by over 0.1 eV, it has the right order in 169 of 186 pairs, with a mean error of 47% of the mean difference. The measurements have errors too, and those of different laboratories sometimes differ severalfold. Only 9 of them aren't on metals (Ge(001), Si(001), TiO2(110), graphene), and there the median error is 31% (0.09 eV), or 26% in PBEsol.", "Against 26 measured adsorption energies of metal atoms, nearly all on metals, r²SCAN+rVV10's median error is 26% (0.53 eV; always guessing the measured median gives 15%), and it binds too strongly in 21. That misses our mark of 10%.", "A harder search from other starts, begun on another potential, was made for 19 random cases of this sort (4 slower ones, on the less symmetric faces above all, had not ended, and may do worse). It changed 1 of 18 barriers by over 0.03 eV (+0.12 eV), and 3 more had a value in only one of the searches. Rearranged structures are only met by chance, and it met one over 0.1 eV below the usual search's lowest in 4 of those cases. In one its lowest site was 0.1 eV (3%) lower.", "Thicker or wider slabs of this sort weren't tried with an adatom."], "meanings": "An adsorption energy is from the clean slab and the free atom, and is negative where the atom binds. A barrier for hopping is the highest saddle on the lowest route that was found from the adatom's lowest site to a copy of it, less that site's energy. A structure counts as rearranged, and not as a site, if an atom of the slab has left its place, or if the adatom lies over 2 Å below where it would touch the slab from above (by covalent radii).", "doubts": ["Some of these results are doubtful; see the notes after them."], "energies_eV": {"barrier for hopping, in any other direction": {"rev-vdW-DF2": 1.929, "RPBE": 2.004}, "adsorption energy": {"rev-vdW-DF2": -5.296, "r²SCAN+rVV10": -4.331, "RPBE": -4.277}, "adsorption energy in the rearranged structure": {"rev-vdW-DF2": -5.487}}, "not_found": ["The barrier for hopping in the easiest direction isn't given in rev-vdW-DF2, as another search had converged a lower route.", "The barrier for hopping in the easiest direction isn't given in r²SCAN+rVV10, as another search had converged a lower route.", "The barrier for hopping in the easiest direction isn't given in RPBE, as another search had converged a lower route.", "r²SCAN+rVV10 lacks a value where it didn't converge on such a point near the leading method's."], "agreement_between_methods": ["The adsorption energy spans 1.019 eV among these 3 methods, or 22% of their mean size.", "They agree on the sign of each energy that more than one of them gives."], "rates_per_second": {"about": "At 25, 100, 250 and 400 °C, for crossing one copy of that saddle from the site that its barrier counts from, by transition-state theory with no tunnelling or recrossing. Every method takes rev-vdW-DF2's prefactors, which treat the adatom alone, on a held slab, as a quantum harmonic oscillator. The prefactors haven't been checked against measurements, and an error of 0.1 eV in a barrier changes a rate 49-fold at 25 °C and 5.6-fold at 400 °C.", "hopping, in any other direction": {"prefactor": "2.0e13, 1.9e13, 1.8e13, 1.7e13 (from vibrations of 5.6, 6.0 and 11.2 THz at the site, and 3.0 and 7.3 THz across the saddle)", "rev-vdW-DF2": "4.8e-20, 1.6e-13, 4.7e-6, 6.3e-2", "RPBE": "2.6e-21, 1.6e-14, 8.8e-7, 1.7e-2", "fastest_over_slowest": "19, 10, 5.3, 3.6"}}, "routes_in_rev-vdW-DF2": {"barrier for hopping, in any other direction": "The route runs across the [001] rows. On the corrected potential the route has 12 moves, of 0.3, 0.5, 0.2, 0.9, 0.5, 1.6, 1.6, 0.5, 0.9, 0.2, 0.0 and 0.2 Å, and advances by (-3.5, -5.2) Å. A move of under 0.3 Å is the surface's own rearrangement, such as a dimer's flip."}, "sites_and_saddles_in_rev-vdW-DF2": {"lowest site": {"nearest_neighbours_A": "2 O at 1.81, 1 O at 1.97, 1 O at 2.23, 1 Ru at 2.41", "height_over_the_clean_slab's_outermost_atom_A": 0.11, "most_displaced_atom_of_the_slab": "O, by 1.37 Å, with its neighbours 1 Ru at 1.97, 2 Ru at 2.15 Å", "adatom's_Bader_charge_e": 1.42, "adatom's_Hirshfeld_moment_muB_along_the_top_layer's": 0.02, "change_in_the_work_function_eV": 0.05, "atoms_around_the_adatom_A": "Ru 0.00 0.00 0.00; O 1.39 -1.15 0.06; O -1.58 0.87 0.06; O 1.11 1.63 0.09; O -1.17 -1.73 -0.77; Ru 0.38 0.55 -2.31; O -1.52 0.85 -2.52; O 1.35 -1.09 -2.52; Ru 2.65 1.57 -1.41; Ru 0.48 3.04 -1.41; Ru -2.78 1.63 -1.16; Ru 2.55 -1.98 -1.16; O 3.50 -0.26 -1.33; O -1.54 3.16 -1.33; Ru -3.12 -1.86 -1.36; Ru -0.57 -3.58 -1.36; O 1.43 -3.57 -1.20; O -3.84 0.01 -1.20"}, "saddle of the hop in the easiest direction, whose barrier isn't given": {"nearest_neighbours_A": "1 O at 1.93, 1 Ru at 2.26", "height_over_the_clean_slab's_outermost_atom_A": 0.92, "most_displaced_atom_of_the_slab": "O, by 0.33 Å", "adatom's_Bader_charge_e": 0.6, "adatom's_Hirshfeld_moment_muB_along_the_top_layer's": 1.62, "change_in_the_work_function_eV": -0.61, "adatom's_rough_share_of_the_motion_along_the_path": 0.94, "atoms_around_the_adatom_A": "Ru 0.00 0.00 0.00; O -1.01 -1.48 -0.72; Ru 0.57 0.85 -2.02; O 1.24 -1.04 -2.19; O -1.43 0.77 -2.19; Ru 0.10 -2.60 -2.05; Ru -2.46 -0.87 -2.05; O 2.56 0.98 -2.00; O -0.04 2.74 -2.00; O 1.40 -3.45 -0.95; O -3.73 0.02 -0.95; O -1.18 -1.74 -3.35; Ru 3.18 -0.87 -2.28; Ru -1.99 2.63 -2.28"}, "saddle of the hop in another direction": {"energy_over_the_lowest_site_eV": 1.929, "nearest_neighbours_A": "1 O at 1.95, 1 O at 2.15, 1 Ru at 2.41, 1 Ru at 2.46", "height_over_the_clean_slab's_outermost_atom_A": 0.44, "most_displaced_atom_of_the_slab": "O, by 0.23 Å", "adatom's_Bader_charge_e": 0.64, "adatom's_Hirshfeld_moment_muB_along_the_top_layer's": -0.07, "change_in_the_work_function_eV": -0.48, "adatom's_rough_share_of_the_motion_along_the_path": 0.68, "atoms_around_the_adatom_A": "Ru 0.00 0.00 0.00; O -0.42 -0.71 -1.77; O 0.96 1.30 -1.41; Ru -1.06 1.25 -1.76; Ru 1.64 -0.59 -1.74; O -2.62 -1.27 -0.28; O -0.18 -3.07 -0.45; Ru -1.56 -2.32 -1.58; O -2.98 1.08 -1.64; O 2.22 -2.44 -1.63; O -1.62 3.07 -1.55; Ru 2.08 2.93 -1.48; O 3.55 -0.45 -1.53; O 0.79 3.82 -0.40; O -0.94 1.24 -3.67; O 3.38 2.08 -0.40; O 1.60 -0.50 -3.65"}, "other site 1": {"energy_over_the_lowest_site_eV": 0.6, "nearest_neighbours_A": "2 O at 1.82, 1 O at 1.97, 1 Ru at 2.47", "height_over_the_clean_slab's_outermost_atom_A": 0.18, "most_displaced_atom_of_the_slab": "Ru, by 1.12 Å, with its neighbours 2 O at 1.91, 1 O at 1.95, 1 O at 2.20, 1 O at 2.25, 1 Ru at 2.47, 1 O at 2.61, 1 Ru at 2.75, 1 Ru at 2.76 Å", "adatom's_Bader_charge_e": 1.19, "adatom's_Hirshfeld_moment_muB_along_the_top_layer's": 0.0, "change_in_the_work_function_eV": -0.33, "atoms_around_the_adatom_A": "Ru 0.00 0.00 0.00; O -1.33 1.24 0.08; O 1.64 -0.78 0.08; O -0.75 -1.11 -1.45; Ru 0.40 0.59 -2.37; O 1.35 1.99 -1.41; O -1.28 1.46 -2.60; O 1.83 -0.65 -2.60; Ru -0.20 -3.08 -1.49; Ru -2.78 -1.32 -1.49; Ru -2.41 2.19 -1.18; Ru 2.92 -1.43 -1.18; O -3.44 0.53 -1.32; O 1.76 -3.00 -1.32; O -2.16 -3.18 -1.32; O 3.94 0.25 -1.23; O -1.22 3.75 -1.23"}, "rearranged structure": {"energy_over_the_lowest_site_eV": -0.191, "nearest_neighbours_A": "1 O at 1.83, 1 O at 2.00, 1 Ru at 2.29, 1 Ru at 2.40, 1 Ru at 2.59", "height_over_the_clean_slab's_outermost_atom_A": 0.15, "most_displaced_atom_of_the_slab": "O, by 2.36 Å, with its neighbours 1 Ru at 1.83, 1 Ru at 1.98 Å", "adatom's_Bader_charge_e": 0.77, "adatom's_Hirshfeld_moment_muB_along_the_top_layer's": 0.0, "change_in_the_work_function_eV": 0.12, "atoms_around_the_adatom_A": "Ru 0.00 0.00 0.00; O 1.73 0.16 0.55; O -1.84 -0.78 -0.09; Ru -0.27 1.78 -1.42; Ru -0.66 -1.86 -1.36; Ru 2.20 0.03 -1.37; O 0.56 -2.66 0.00; O 1.67 1.90 -1.43; O -2.27 1.63 -1.33; O -2.02 -0.88 -2.55; Ru -3.32 0.01 -1.28; O 2.85 -1.85 -1.29; O -0.27 1.65 -3.33; O 0.56 -2.68 -2.63; O -0.90 3.61 -1.19; O 2.30 -0.06 -3.32; O -1.90 -3.36 -1.27; Ru 1.78 -3.48 -1.21"}}, "clean_surface": {"work_function_eV": {"rev-vdW-DF2": 5.67, "r²SCAN+rVV10": 5.67, "RPBE": 5.34}, "top_layer's_d_band_centre_from_the_Fermi_level_eV": {"rev-vdW-DF2": {"Ru": -1.2}}, "largest_Hirshfeld_moment_of_an_atom_muB": {"rev-vdW-DF2": 0.47, "r²SCAN+rVV10": 1.47, "RPBE": 0.63}}, "free_atom": {"moment_muB": {"rev-vdW-DF2": 4.0, "r²SCAN+rVV10": 4.0, "RPBE": 4.0}}, "notes_on_the_results": {"doubts": ["The search in rev-vdW-DF2 ended with a site or path that DFT hadn't converged and that might change a barrier.", "The search met a structure in which the atom has gone beneath the surface, or displaced or reacted with its atoms, and which is 0.19 eV lower in rev-vdW-DF2. So any barriers are those of a metastable adatom, and the barrier to that structure, which wasn't calculated, may be lower.", "The methods give the adatom unlike spins at its lowest site, with 0.0 μB in rev-vdW-DF2, 1.0 μB in r²SCAN+rVV10 and 0.0 μB in RPBE."]}, "run_times": ["r²SCAN+rVV10 relaxation of a clean slab (108 atoms): 1,003 s on 16 vCPUs (AMD EPYC).", "rev-vdW-DF2 relaxation of a clean slab, 2 runs (108 atoms): 111 to 1,212 s each on 16 vCPUs (AMD EPYC).", "search for sites and paths on the learned potential PET-MAD-S v1.6.0 (109 atoms): 1,700 s on 8 vCPUs (Intel Xeon).", "rev-vdW-DF2 single points that steer the search in the DFT code, 10 runs (109 atoms): 504 to 1,412 s each on 16 vCPUs (AMD EPYC).", "search for sites and paths on the learned potential PET-OMAD-S v1.0.0, corrected to the DFT points so far, 2 runs (109 atoms): 7,945 to 7,957 s each on 8 vCPUs (AMD EPYC, Intel Xeon).", "rev-vdW-DF2 single points that steer the search in the DFT code, 11 runs (109 atoms): 19 to 46 s each on one H100.", "rev-vdW-DF2 points that settle a minimum, and its search for lower states, in the DFT code, 6 runs (109 atoms): 56 to 124 s each on one H100.", "rev-vdW-DF2 points that settle a saddle, and its search for lower states, in the DFT code, 21 runs (109 atoms): 58 to 339 s each on one H100.", "search for sites and paths on the learned potential PET-OMAD-S v1.0.0, corrected to the DFT points so far, 8 runs (109 atoms): 5,418 to 19,929 s each on 16 vCPUs (AMD EPYC, Intel Xeon).", "rev-vdW-DF2 single point of a clean slab, with the search for lower states, in the DFT code (108 atoms): 572 s on 16 vCPUs (AMD EPYC).", "rev-vdW-DF2 states of a free atom in the DFT code (1 atoms): 30 s on 8 vCPUs (AMD EPYC).", "rev-vdW-DF2 single points for the adatom's vibrations in the DFT code, 3 runs (109 atoms): 41 to 50 s each on one H100.", "r²SCAN+rVV10 single point of a clean slab, with the search for lower states, in the DFT code (108 atoms): 760 s on 16 vCPUs (AMD EPYC).", "r²SCAN+rVV10 states of a free atom in the DFT code (1 atoms): 60 s on 8 vCPUs (AMD EPYC).", "r²SCAN+rVV10 points that settle a minimum, and its search for lower states, in the DFT code (109 atoms): 135 s on one H100.", "r²SCAN+rVV10 points that settle a saddle, and its search for lower states, in the DFT code, 2 runs (109 atoms): 112 to 203 s each on one H100.", "RPBE relaxation of a clean slab, 2 runs (108 atoms): 69 to 677 s each on 16 vCPUs (AMD EPYC, Intel Xeon).", "RPBE single point of a clean slab, with the search for lower states, in the DFT code (108 atoms): 372 s on 16 vCPUs (AMD EPYC).", "RPBE states of a free atom in the DFT code (1 atoms): 18 s on 8 vCPUs (AMD EPYC).", "RPBE points that settle a minimum, and its search for lower states, in the DFT code (109 atoms): 58 s on one H100.", "RPBE points that settle a saddle, and its search for lower states, in the DFT code, 2 runs (109 atoms): 150 to 171 s each on one H100."]}